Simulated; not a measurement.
{"formula": "VWMo", "space_group": "Cm", "property": "orbital make-up of the electronic states", "method": {"name": "r²SCAN, with Löwdin's projections of the states", "program": "our DFT code", "known_error": "In our tests on 61 crystals, our DFT code and VASP agreed within 0.05 eV on a centre and 1 point on a share nine times in ten, but another choice of orbitals often changes a share by 10 to 60% of itself, and typically moves a centre by 0.1 eV, or by 0.3 for an early metal's d and 0.7 for a metal's p."}, "notes": ["Our DFT code projects the states on free atoms' orbitals, made orthogonal by Löwdin's method, and our own script averages over energy, so counts and shares are approximate.", "A shell's centre is the mean energy of the middle 80% of its filled states, over all its element's atoms, and its marks are the means around their 10% and 90% points. Its count includes its share of the bonds, so a formally empty shell has one too.", "Energies are from the Fermi level, and states are counted down to −17 eV. A shell may have gaps between its marks, so its centre is a mean and needn't be a level. Weight in a distant band can pull a mark far out, and the centre too.", "Densities of states are of both spins, and are converged to about 5%, except beside narrow peaks and in dips. Those at the Fermi level are averaged over about 0.1 eV, so beside a steep edge they take in its tail.", "The rest of the states lies in shells that aren't named, such as most elements' outer s, or in no orbital, as between the atoms. Most metals' empty p shells aren't projected on, so their neighbours' counts and shares take in part of that weight.", "These states are calculated without spin–orbit coupling, which would split W 5d."], "caution": "The crystal's structure or ground state is in some doubt; see the notes after the results.", "values": {"filled_shells": {"V 3d": {"electrons_per_atom": 3.9, "centre_eV": -1.71, "lower_mark_eV": -3.8, "upper_mark_eV": -0.4}, "W 5d": {"electrons_per_atom": 5.0, "centre_eV": -2.55, "lower_mark_eV": -4.4, "upper_mark_eV": -0.8}, "Mo 4d": {"electrons_per_atom": 5.3, "centre_eV": -2.54, "lower_mark_eV": -4.4, "upper_mark_eV": -0.9}}, "states_at_the_fermi_level_per_eV_per_atom": 0.49, "mean_states_per_eV_per_atom_in_ranges_from_the_fermi_level": {"−1.5 to 0 eV": 1.15, "−0.3 to 0 eV": 0.6, "0 to 0.3 eV": 0.44, "0 to 1.5 eV": 0.62}, "shares_at_the_fermi_level_percent": {"V 3d": 40, "Mo 4d": 20, "W 5d": 20, "the rest": 20}, "states_at_the_fermi_level_per_eV_per_atom_of_its_element": {"V 3d": 0.59, "W 5d": 0.29, "Mo 4d": 0.3}}, "structure": {"cell": {"a": 9.299, "b": 4.372, "c": 5.363, "beta": 125.01}, "sites": [["V", "2a", 0, 0, 0], ["V", "2a", 0.3344, 0, 0.5052], ["W", "2a", 0.0028, 0, 0.5068], ["W", "2a", 0.668, 0, 0.0041], ["Mo", "2a", 0.3368, 0, 0.0063], ["Mo", "2a", 0.6695, 0, 0.5016]], "relaxed_in": "r²SCAN", "starting_structure": "a calculated one from the Alexandria database"}, "ground_state": {"method": "r²SCAN", "program": "our DFT code", "energy_above_hull_meV_per_atom": 7, "magnetic_order": "none"}, "notes_on_the_results": {"notes": ["Within 1.5 eV of the Fermi level the density of states, per eV and atom and averaged over about 0.1 eV, is highest (1.57) at −0.95 eV. It stays above half of that from −2.88 to −0.38 eV, which reaches beyond those 1.5 eV. Within 1.5 eV of the Fermi level it is lowest (0.42) at +0.20 eV.", "The remaining notes are on the crystal's structure and ground state.", "Another structure of this formula, one from OQMD in space group I4mm, lies 7 meV per atom below the crystal."]}, "run_times": {"this_property": ["Our DFT code, r²SCAN single point with density of states (6 atoms, 11×11×11 k-mesh, 19×19×19 k-mesh for the density of states): 1.8 min on 16 vCPUs (Intel Xeon)."]}}